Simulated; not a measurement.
{"formula": "Cu2Pd3O8", "space_group": "C2/m", "property": "relaxed structure and formation energy", "method": {"name": "r²SCAN+U (U = 3 eV on Cu)", "program": "dft", "known_error": "On oxides, oxysalts and halides of mono- and divalent Cu in our tests, each left out of the fit of its elements' energies, it missed measured formation enthalpies by 0.02 eV per atom on average. Its competing phases and elements may have used any of our builds. Put on one zero, their energies agreed within 0.13 meV per atom in nine of ten, but about one magnetic run in fifty ended in another state."}, "notes": ["A learned potential took the relaxation's first steps, and DFT finished it. No distortion of lower symmetry was looked for, except any that an order of spins or orbitals brings, so the crystal may be unstable against one.", "The hull is built from a list of measured and predicted phases of these elements, in the same method. Most of those were relaxed by a learned potential and then loosely by DFT, which in a few left the potential's cell as it was.", "The energies of the metals with a U, and of O₂, F₂ and Cl₂, each have a shift that is fitted to measured formation enthalpies.", "A label such as Pd1 counts that element's sites, in the structure's order.", "The formation energy is relative to Cu's fitted energy, fcc Pd (ferromagnetic in r²SCAN, unlike the real metal; the moments lower that metal by about 10 meV per Pd atom) and O₂'s fitted energy.", "Our list of phases has no other structure of this formula, so none was compared.", "In our tests on ten oxides and oxychlorides of divalent Cu, the gap in r²SCAN with a U missed measured ones by 0.4 eV on average, and was from 1.0 too narrow to 0.4 too wide.", "r²SCAN+U can choose the wrong magnetic order, or give one to a crystal that really has none.", "Where Cu is beyond divalent, the gap and the moments can be false: r²SCAN with a U gave both to LaCuO₃, whose films are paramagnetic metals (Wang et al., arXiv:2504.07369, 2025)."], "caution": "Some of these results are doubtful; see the notes after them.", "structure": {"cell": {"a": 9.622, "b": 5.858, "c": 5.206, "beta": 101.08}, "sites": [["Cu", "4i", 0.2867, 0, 0.9365], ["Pd", "2a", 0, 0, 0], ["Pd", "4h", 0, 0.253, 0.5], ["O", "4i", 0.1078, 0, 0.365], ["O", "4i", 0.3921, 0, 0.6221], ["O", "8j", 0.1249, 0.2297, 0.8606]], "relaxed_in": "r²SCAN+U (U = 3 eV on Cu)", "before_relaxation": {"source": "a calculated one from the Alexandria database", "space_group": "C2/m", "cell": {"a": 9.667, "b": 5.965, "c": 5.295, "beta": 100.73}, "sites": [["Cu", "4i", 0.2939, 0, 0.9334], ["Pd", "2a", 0, 0, 0], ["Pd", "4h", 0, 0.2531, 0.5], ["O", "4i", 0.1074, 0, 0.3638], ["O", "4i", 0.39, 0, 0.6245], ["O", "8j", 0.1283, 0.2304, 0.8605]]}}, "values": {"formation_energy_eV_per_atom": -0.6, "energy_above_hull_meV_per_atom": 34, "band_gap_eV": 0.68, "gap_is_direct": false, "least_direct_gap_eV": 0.92, "density_g_per_cm3": 6.62, "volume_Å3_per_atom": 11.08, "magnetic_order": "antiferromagnetic", "kind_of_order_is_decided_in_this_method": true, "net_moment_μB_per_formula_unit": 0.0, "dimensions_of_bonding": 3, "is_polar": false, "nearest_neighbours_Å": {"Pd–O": 1.96, "Cu–O": 2.0}, "neighbours": {"Cu": "5 O (2 at 2.00, 2 at 2.04 and 1 at 2.08 Å) [CuO₅ square pyramid]", "Pd1": "6 O (2 at 1.98 and 4 at 2.03 Å) [PdO₆ octahedron, angles 83 to 97°]", "Pd2": "6 O (2 at 1.96, 2 at 2.01 and 2 at 2.03 Å) [PdO₆ octahedron, angles 83 to 95°]", "O1": "3 Pd (1 at 1.98 and 2 at 2.01 Å)", "O2": "2 Pd at 1.96 Å and 1 Cu at 2.08 Å", "O3": "2 Cu at 2.00 and 2.04 Å and 2 Pd at 2.03 Å"}, "shortest_distances_of_other_pairs_Å": {"Cu–Pd": 2.84, "Pd–Pd": 2.89, "Cu–Cu": 3.11}, "lowest_mixture_of_other_formulas": [{"formula": "CuPd3O6", "space_group": "Cmmm", "share_of_atoms": 0.769, "formation_energy_eV_per_atom": -0.661, "structure_is_from": "OQMD"}, {"formula": "CuO", "space_group": "C2/c", "share_of_atoms": 0.154, "formation_energy_eV_per_atom": -0.813, "structure_is_from": "the Materials Project"}, {"formula": "O2", "share_of_atoms": 0.077}], "energy_above_that_mixture_meV_per_atom": 34}, "notes_on_the_results": {"notes": ["Through its 5 O, Cu shares edges with 2 Cu and 1 Pd, and corners with 8 Pd. Through its 6 O, Pd1 shares edges with 2 Cu and 4 Pd, and corners with 4 Cu. Through its 6 O, Pd2 shares edges with 4 Pd, and corners with 6 Cu.", "The relaxed crystal is itself among the listed phases, one from Alexandria.", "Occupations of the d shells' natural orbitals, out of 1 for each spin, with U = 3 eV on Cu: Cu, majority 0.99 × 5 and minority 0.99 × 3, 0.98, 0.34.", "The electrons with a U may settle in several states, and this is the lowest that a search found in this cell.", "The band gap is indirect, from the zone-boundary point k = (1, 0, 0) to a point near k = (0.04, 0.59, 0.29). The least direct gap lies at a point near k = (0.95, 0.3, −0.33). Here k is in the reciprocal axes of the conventional cell."]}, "run_times": {"relaxation_and_ground_state": ["The learned potential PET-MAD, first guess at the structure, which DFT may not use (13 atoms): 14 s on 4 vCPUs (AMD EPYC).", "r²SCAN+U single point, 11 runs (13 atoms): from 9 s (135 k-points, light settings) to 23 s (135 k-points, spin-polarised, light settings) on 4 vCPUs (AMD EPYC), summing to 2.9 min.", "r²SCAN+U single point, 14 runs (spin-polarised): from 9 s (13 atoms, 192 k-points, light settings) to 38 s (26 atoms, 72 k-points, light settings) on 16 vCPUs (AMD EPYC), summing to 4.5 min.", "r²SCAN+U search for the lowest filling of the orbitals, 2 runs (13 atoms, 3×3×3 k-mesh, spin-polarised, light settings): 16 to 78 s each on 4 vCPUs (AMD EPYC).", "r²SCAN+U relaxation, 2 runs (13 atoms, spin-polarised): 19 s (135 k-points, 5 steps) and 37 s (288 k-points, 7 steps) on 16 vCPUs (AMD EPYC).", "r²SCAN+U single point with band energies, 3 runs (13 atoms, 288 k-points, spin-polarised): from 19 s (bands at 15 k-points) to 44 s (bands at 259 k-points) on 16 vCPUs (AMD EPYC), summing to 89 s.", "Together these used 2.2 vCPU-hours."]}}